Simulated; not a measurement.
{"formula": "ZnVP2O7", "space_group": "P2_1/c", "property": "refractive index and optical absorption", "method": {"name": "r²SCAN+U by independent particles, moved to HSE06's gap, without excitons, local fields, phonons or spin–orbit coupling", "program": "dft", "known_error": "We have no test on magnets, and in our tests on 54 other crystals with direct gaps over 1.2 eV, it missed the refractive index measured below the gap by 3% on average."}, "notes": ["In a magnet one shift for all transitions is crude, and those within an ion's own shell, which colour many such crystals, are missing.", "The onsets share the error of HSE06's gap. In our tests on seven magnetic oxides of Ti or V, HSE06's gap was 0.9 to 2.2 eV wider than the measured one.", "The remaining notes are on the crystal's structure and ground state.", "In our tests on oxides, the gap in r²SCAN with a U missed measured ones by 0.5 eV on average, and was about as often too wide as too narrow.", "r²SCAN+U can choose the wrong magnetic order, or give one to a crystal that really has none."], "caution": "The crystal's structure or ground state is in some doubt; see the notes after the results.", "values": {"refractive_index_at_long_wavelengths": 1.71, "electronic_permittivity": 2.92, "refractive_index_at_589_nm": 1.73, "refractive_index_at_589_nm_by_polarisation": {"at 39° from c": 1.71, "at 16° from a": 1.73, "along b": 1.74}, "birefringence_at_long_wavelengths": 0.034, "birefringence_at_589_nm": 0.036, "abbe_number": 61, "onset_of_direct_absorption_at_1_per_μm_eV": 4.65, "onset_above_band_gap_eV": 1.28, "onset_of_direct_absorption_at_10_per_μm_eV": 7.66, "direct_absorption_at_589_nm_per_μm": 0, "efficiency_of_an_ideal_solar_cell_0.5_μm_thick_by_direct_absorption_percent": 0.1}, "structure": {"cell": {"a": 7.031, "b": 8.447, "c": 9.036, "beta": 113}, "sites": [["Zn", "4e", 0.1949, 0.0562, 0.3122], ["V", "4e", 0.2654, 0.0747, 0.8938], ["P", "4e", 0.0312, 0.7199, 0.9679], ["P", "4e", 0.4359, 0.7305, 0.2533], ["O", "4e", 0.0177, 0.0896, 0.6584], ["O", "4e", 0.0507, 0.6171, 0.402], ["O", "4e", 0.1226, 0.2244, 0.4508], ["O", "4e", 0.2487, 0.666, 0.0965], ["O", "4e", 0.3833, 0.2371, 0.3009], ["O", "4e", 0.3798, 0.612, 0.801], ["O", "4e", 0.4719, 0.6009, 0.3784]], "relaxed_in": "r²SCAN+U (U = 1 eV on V)", "starting_structure": "a calculated one from the Materials Project"}, "ground_state": {"method": "r²SCAN+U", "program": "dft", "energy_above_hull_meV_per_atom": 14, "magnetic_order": "antiferromagnetic"}, "notes_on_the_results": {"notes": ["Every transition is moved up by 1.01 eV, which makes the least direct gap 3.37 eV, as in HSE06. That is also its band gap.", "The transition across r²SCAN+U's least direct gap, at Γ, is forbidden or nearly so: its Kane energy 2|p|²/m is under 0.01 eV. No transition at that point up to 3.0 eV higher has a mean Kane energy of 1 eV.", "Direct absorption that is under 1 per μm, but can still matter in a thick piece, begins at the least direct gap of 3.37 eV.", "Some polarisation reaches 1 per μm at 4.52 eV, and at 4.77 eV all of them do, a spread of 0.25 eV. The first polarisation lies along b and the last at 44° from c, 90° apart.", "Up to 10 eV, the mean ε₂, smoothed by 0.1 eV, has a peak of 0.21 at 6.0 eV.", "The remaining notes are on the crystal's structure and ground state.", "Learned potentials relaxed some other structures of this formula and put them higher, and DFT didn't calculate them, so one may still be lower."]}, "run_times": {"this_property": ["HSE06 single point with band energies (44 atoms, 20 k-points, bands at 6 k-points, spin-polarised): 83 s on 32 vCPUs (AMD EPYC).", "r²SCAN+U single point with independent-particle optics (44 atoms, 72 k-points, 288 bands, k·p interpolation between the k-points, spin-polarised): 3.7 min on 16 vCPUs (AMD EPYC).", "r²SCAN+U single point with independent-particle optics (44 atoms, 72 k-points, 1 k-point for the optics, 79 empty bands, spin-polarised): 2.9 min on 16 vCPUs (AMD EPYC).", "Together these used 2.5 vCPU-hours."]}}